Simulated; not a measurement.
{"formula": "Be2C", "space_group": "Fm-3m", "property": "point defect", "of": {"defect": "Li on Be's site"}, "method": {"name": "r²SCAN supercell at one k-point, searched from several starting structures in PBEsol, corrected for its size, and set against HSE06's band edges", "program": "VASP 6.6.1, with our DFT code for the band edges and the permittivity, and pydefect 0.10.1 for the correction", "known_error": "Twenty-four acceptors' levels were 0.26 eV from measured ones on average, and mostly too deep; formation energies were 0.5 eV off for Schottky and Frenkel pairs, nearly all in halides, and a like calculation of neutral oxygen vacancies was 0.8 eV off."}, "notes": ["Charges from +1 to −1 were calculated, in a supercell of 108 atoms whose images lie 9.7 Å apart. There, at one mean-value k-point, away from Γ, VASP relaxed eight defect structures with PBEsol, and then, with r²SCAN, the best at each charge that the defect held. A relaxation stops, often at its first step in the second functional, once it is predicted to gain under 4 meV more in the first or 8 meV in the second, and that gain is counted. One that runs out of steps may have up to 50 meV left. The size correction (after Kumagai and Oba) uses a static permittivity of 14.5.", "Aligned by the mean electrostatic potential, HSE06's valence-band top lies 0.45 eV below r²SCAN's, and its conduction-band bottom 0.06 eV below r²SCAN's, whose gap is 1.52 eV with the supercell's settings. Unless it is said below, a deep level stays put while those edges move, so its depth changes by that edge's shift.", "Only the nearest neighbours are listed, so longer bonds may be left out.", "The remaining notes are on the crystal's structure and ground state.", "The gap in r²SCAN is typically 20 to 30% too narrow, by our tests."], "values": {"host_band_gap_eV": 1.91, "stable_charges": [0, -1], "transition_levels": [{"charges": "0/-1", "above_valence_band_eV": 0.05, "below_conduction_band_eV": 1.86, "kind": "shallow acceptor"}], "formation_energy_with_fermi_level_at_valence_band_top_eV": {"0": 1.41, "-1": 1.46}, "formation_energy_with_fermi_level_in_mid_gap_eV": 0.51, "growth_for_these_energies": {"favours_the_defect": "most", "chemical_potentials_from_elements_at_0_K_eV": {"Li": 0.0, "Be": -0.32}, "in_equilibrium_with": ["elemental Li", "solid Li₄C₃ from OQMD"]}}, "structure": {"cell": {"a": 4.321}, "sites": [["Be", "8c", 0.25, 0.25, 0.25], ["C", "4a", 0, 0, 0]], "relaxed_in": "r²SCAN", "starting_structure": "a measured one from the Crystallography Open Database"}, "ground_state": {"method": "r²SCAN", "program": "our DFT code", "energy_above_hull_meV_per_atom": 0, "magnetic_order": "none"}, "notes_on_the_results": {"notes": ["The level (0/−1) is shallow: no deeper state of its hole was found by a search that began in PBEsol, and a hydrogen-like model with a calculated band mass of 0.74 free-electron masses binds it by roughly 0.048 eV.", "At a charge of −1, it has 4 C at 1.95 Å and 6 Be at 2.14 Å, where Be had 4 C at 1.87 Å and 6 Be at 2.16 Å.", "With the Fermi level less than 0.45 eV below the conduction-band bottom its energy is below zero, so it would form until it had pushed the Fermi level back."]}, "run_times": {"this_property": ["Our DFT code, r²SCAN single point (3 atoms, 432 k-points): 4 s on 4 vCPUs (AMD EPYC).", "Our DFT code, HSE06 single point with band energies (3 atoms, 432 k-points, bands at 1 k-point): 5 s on 16 vCPUs (AMD EPYC).", "Our DFT code, r²SCAN single point with band energies (3 atoms, 10×10×10 k-mesh, bands at 4 k-points): 4 s on 4 vCPUs (AMD EPYC).", "Our DFT code, r²SCAN DFPT Γ-point phonons, permittivity and Born charges with their ground state (3 atoms, 432 k-points, further k-points of its own for the field's response): 6 s on 4 vCPUs (AMD EPYC).", "pydefect, finite-size charge corrections, 7 runs: 2 s each on 4 vCPUs, summing to 14 s.", "Its runs, timed or not, include those on the perfect crystal, and any on an element, but not those behind its hull of competing phases."]}}